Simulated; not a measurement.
{"formula": "C19H14O4", "space_group": "P-1", "property": "effective masses", "method": {"name": "r²SCAN+rVV10 without spin–orbit coupling or phonons, as the bare bands' conductivity masses, averaged over each edge's carriers at 300 K", "program": "The DFT code and BoltzTraP2 26.3.1"}, "notes": ["A carrier's mass is the harmonic mean over directions.", "The distance to the next band is the least at one k-point, among the states within 0.1 eV of the edge.", "A density-of-states mass gives the effective density of states at 300 K, and can lie under the conductivity mass where a band isn't parabolic.", "Values are capped at 50 mₑ. A heavier mass is only rough, and the interpolation's noise can make it far too light.", "Coordinates of k are in the reciprocal axes of the conventional cell.", "The remaining notes are on the crystal's structure and ground state.", "In a crystal of molecules, the gap in r²SCAN+rVV10 was typically 35 to 45% narrower than by G₀W₀ in our tests."], "caution": "Some of these results are doubtful; see the notes after them.", "structure": {"cell": {"a": 8.363, "b": 9.178, "c": 9.831, "alpha": 85.51, "beta": 81.93, "gamma": 66.48}, "sites": [["C", "2i", 0.015, 0.1602, 0.2891], ["C", "2i", 0.0356, 0.3001, 0.524], ["C", "2i", 0.0932, 0.7586, 0.4763], ["C", "2i", 0.1049, 0.8287, 0.5939], ["C", "2i", 0.142, 0.222, 0.2888], ["C", "2i", 0.1526, 0.2917, 0.406], ["C", "2i", 0.2003, 0.5168, 0.9378], ["C", "2i", 0.2251, 0.4217, 0.828], ["C", "2i", 0.2514, 0.7156, 0.059], ["C", "2i", 0.2534, 0.8777, 0.5926], ["C", "2i", 0.2535, 0.9748, 0.7086], ["C", "2i", 0.2873, 0.6197, 0.9357], ["C", "2i", 0.3192, 0.9434, 0.9591], ["C", "2i", 0.3583, 0.8139, 0.0687], ["C", "2i", 0.3452, 0.4231, 0.7145], ["C", "2i", 0.3805, 0.8884, 0.8158], ["C", "2i", 0.4026, 0.6236, 0.8181], ["C", "2i", 0.4162, 1.0029, 0.712], ["C", "2i", 0.4354, 0.5217, 0.7106], ["H", "2i", 0.008, 0.1077, 0.1964], ["H", "2i", 0.0433, 0.3538, 0.6159], ["H", "2i", 0.114, 0.5138, 0.03], ["H", "2i", 0.1284, 0.0617, 0.7522], ["H", "2i", 0.1852, 0.7518, 0.3855], ["H", "2i", 0.155, 0.344, 0.8327], ["H", "2i", 0.2316, 0.2159, 0.1965], ["H", "2i", 0.2525, 0.3392, 0.4047], ["H", "2i", 0.3256, 0.8655, 0.17], ["H", "2i", 0.3707, 0.3466, 0.6286], ["H", "2i", 0.4049, 0.1133, 0.7522], ["H", "2i", 0.4981, 0.7366, 0.0502], ["H", "2i", 0.4734, 0.4735, 0.3779], ["H", "2i", 0.4806, 0.0484, 0.3708], ["O", "2i", 0.1379, 0.7174, 0.1523], ["O", "2i", 0.2409, 0.0835, 0.9846], ["O", "2i", 0.3772, 0.836, 0.5016], ["O", "2i", 0.4878, 0.7261, 0.8007]], "relaxed_in": "r²SCAN+rVV10", "starting_structure": "a measured one from the Crystallography Open Database"}, "values": {"electron_mass_mₑ": 15, "electron_masses_by_direction_mₑ": {"at 6° from [1−10]": 8.2, "at 9° from c": 14, "at 9° from [110]": "over 50"}, "electron_density_of_states_mass_mₑ": 11, "effective_density_of_conduction_states_at_300_K_per_cm3": 8.7e+20, "conduction_bottom_at": "zone-boundary point k = (0, 0.5, 0.5)", "distance_to_the_next_conduction_band_eV": 0.0, "hole_mass_mₑ": 7.0, "hole_masses_by_direction_mₑ": {"at 4° from [1−11]": 3.2, "at 22° from a": 9.3, "at 16° from [1−1−1]": "over 50"}, "hole_density_of_states_mass_mₑ": 7.9, "effective_density_of_valence_states_at_300_K_per_cm3": 5.5e+20, "valence_top_at": "near k = (0.04, 0.25, 0.23)", "distance_to_the_next_valence_band_eV": 0.0}, "ground_state": {"method": "r²SCAN+rVV10", "program": "dft", "energy_above_hull_meV_per_atom": 253, "magnetic_order": "none"}, "notes_on_the_results": {"notes": ["Electrons, whose edge lies at the zone-boundary point k = (0, 0.5, 0.5): 8.15 mₑ at 6° from [1−10], 13.7 at 9° from c and 120 at 9° from [110], with a harmonic mean of 14.7. Their density-of-states mass, with all bands and valleys, is 10.6 mₑ. At the edge's own wavevector, the next band lies 0.17 eV higher. Among the states within 0.1 eV of the edge, that vertical distance falls to zero.", "The valence band comes within 0.02 eV of its top at the zone-boundary point k = (0, 0.5, 0.5) too.", "Holes, whose edge lies at a point near k = (0.04, 0.25, 0.23): 3.22 mₑ at 4° from [1−11], 9.33 at 22° from a and 90 at 16° from [1−1−1], with a harmonic mean of 6.99. Their band comes within 0.02 eV of that edge at the zone-boundary point k = (0, 0.5, 0.5), where the gap counts as direct. Their density-of-states mass, with all bands and valleys, is 7.88 mₑ. At the edge's own wavevector, the next band lies 0.16 eV lower. Among the states within 0.1 eV of the edge, that vertical distance falls to zero.", "HSE06 puts the valence top at Γ, so the holes' masses may differ from these.", "The remaining notes are on the crystal's structure and ground state.", "Its volume ends 8% smaller than in the measured structure from which it began. The calculation leaves out thermal and zero-point expansion."], "on_the_method": {"known_error": "We have no test on crystals of molecules or on bands as narrow as its electrons' and holes', whose masses depend strongly on the functional, and whose real carriers often hop as small polarons."}}, "run_times": {"this_property": ["r²SCAN+rVV10 single point with band energies, 6 runs (74 atoms, 18 k-points): from 14 s (bands at 1 k-point) to 2.6 min (bands at 320 k-points) on 16 vCPUs (Intel Xeon), summing to 7.0 min.", "BoltzTraP2, band interpolation and Boltzmann transport (74 atoms, 10 bands, 391 irreducible k-points): 5 s on 4 vCPUs (AMD EPYC).", "Together these used 1.9 vCPU-hours."]}}